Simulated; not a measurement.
{"formula": "HgCrPoO6", "space_group": "C2/c", "property": "relaxed structure and formation energy", "method": {"name": "r²SCAN", "program": "our DFT code", "known_error": "On oxides and halides in our tests, it missed measured formation enthalpies by 0.07 eV per atom and volumes by 1% on average."}, "notes": ["DFT took every step of the relaxation. No distortion of lower symmetry was looked for, except any that an order of spins or orbitals brings, so the crystal may be unstable against one.", "The values with spin–orbit coupling rest on a further run, with no atom moved. All the others leave it out. In our tests on six compounds, our DFT code and VASP differed by 0.01 eV per atom on average in the coupling's effect on the formation energy.", "The hull is built from a list of measured and predicted phases of these elements, in the same method. Most of those were relaxed by a learned potential and then loosely by DFT, which in a few left the potential's cell as it was.", "In our tests the cohesive energies of 22 transition metals missed by 0.4 eV per atom on average, and a compound carries its elements' errors in proportion.", "Without spin–orbit coupling, which lowers free atoms of Tl, Pb, Bi and Po, the cohesive energy is too high.", "The density takes Po's mass number as 209.", "A label such as O1 counts that element's sites, in the structure's order.", "Nearly all the compounds of Po from which the hull is built are copies of like elements' compounds, so a missing competing phase is likelier than usual.", "Polonium has no stable isotope, so this crystal is radioactive."], "caution": "Some of these results are doubtful; see the notes after them.", "structure": {"cell": {"a": 5.309, "b": 10.044, "c": 10.058, "beta": 97.17}, "sites": [["Hg", "4a", 0, 0, 0], ["Cr", "4e", 0, 0.2998, 0.25], ["Po", "4e", 0, 0.6144, 0.25], ["O", "8f", 0.0836, 0.4079, 0.1403], ["O", "8f", 0.1402, 0.1397, 0.1293], ["O", "8f", 0.1983, 0.2415, 0.6575]], "relaxed_in": "r²SCAN", "before_relaxation": {"source": "a guess, made by putting other elements into another crystal's structure, with its cell estimated from like compounds, by learned potentials and a fit to DFT's volumes", "space_group": "C2/c", "cell": {"a": 5.499, "b": 9.855, "c": 9.73, "beta": 93.96}, "sites": [["Hg", "4a", 0, 0, 0], ["Cr", "4e", 0, 0.3291, 0.25], ["Po", "4e", 0, 0.6553, 0.25], ["O", "8f", 0.1213, 0.4887, 0.1418], ["O", "8f", 0.1851, 0.177, 0.1407], ["O", "8f", 0.1937, 0.2018, 0.643]]}}, "values": {"formation_energy_eV_per_atom": -1.093, "energy_above_hull_meV_per_atom": 153, "cohesive_energy_eV_per_atom": 3.67, "band_gap_eV": 0.87, "gap_is_direct": false, "least_direct_gap_eV": 0.93, "density_g_per_cm3": 6.96, "volume_Å3_per_atom": 14.78, "magnetic_order": "none", "formation_energy_with_spin_orbit_eV_per_atom": -1.023, "band_gap_with_spin_orbit_eV": 0.85, "least_direct_gap_with_spin_orbit_eV": 0.91, "dimensions_of_bonding": 3, "is_polar": false, "nearest_neighbours_Å": {"Cr–O": 1.65, "Hg–O": 1.99, "Po–O": 2.08}, "neighbours": {"Hg": "2 O at 1.99 Å (180° apart) [2 more O at 2.92 Å]", "Cr": "6 O (2 at 1.65, 2 at 1.80 and 2 at 2.20 Å) [CrO₆ octahedron, uneven bonds, angles 77 to 102°]", "Po": "6 O (2 at 2.08, 2 at 2.15 and 2 at 2.42 Å)", "O1": "1 Cr at 1.65 Å and 1 Po at 2.42 Å (Cr–O–Po 100°)", "O2": "1 Hg at 1.99 Å, 1 Po at 2.15 Å and 1 Cr at 2.20 Å", "O3": "1 Cr at 1.80 Å and 1 Po at 2.08 Å (Cr–O–Po 113°)"}, "shortest_distances_of_other_pairs_Å": {"Cr–Po": 3.16, "Hg–Po": 3.61, "Hg–Cr": 3.92}, "lowest_mixture_of_other_formulas": [{"formula": "HgCrO4", "space_group": "P2_1/c", "share_of_atoms": 0.667, "formation_energy_eV_per_atom": -1.325, "structure_is_from": "the Materials Project"}, {"formula": "PoO2", "space_group": "Pbca", "share_of_atoms": 0.333, "formation_energy_eV_per_atom": -1.09, "structure_is_by_analogy": true}], "energy_above_that_mixture_meV_per_atom": 153}, "notes_on_the_results": {"notes": ["One compound that might be among its lowest competing phases, Hg₃CrPo₂O₈ (structure by analogy, space group P2_1/c, with 56 atoms in its primitive cell), went uncalculated, so the energy above the hull may be too low.", "The crystal's relaxation moved far from the starting structure.", "Through its 6 O, Cr shares edges with 3 Po. Through its 6 O, Po shares edges with 3 Cr. That count leaves out Hg.", "The formation energy is relative to solid Hg, antiferromagnetic bcc Cr, simple cubic Po and O₂ molecules.", "The PoO₂ in the mixture lies 73 meV per atom below a measured form, which is in space group Fm-3m (COD 1534201).", "Another structure of this formula, one built by analogy with a form of HgCrTeO₆, in space group C2/c too, is level with the crystal, and has nearly the same volume.", "No lower state came from starting with parallel spins. The first, coarse run had moments, which died in the relaxation.", "The band gap is indirect, from a point near k = (0.15, 1, −0.25) to a point near k = (0, 0.5, 0). The least direct gap lies at the zone-boundary point k = (0, 1, 0). Here k is in the reciprocal axes of the conventional cell.", "Spin–orbit coupling changes the gap by at most a third, and on average narrows the direct gaps by under a third of the least one, so the bands are taken not to be inverted by it.", "Spin–orbit coupling narrows the gap in r²SCAN little, if at all. In our tests on such compounds of Pb, Bi or Po, that gap was typically 20 to 30% narrower than HSE06's, which may itself be too wide."]}, "run_times": {"relaxation_and_ground_state": ["Our DFT code, r²SCAN single point, 4 runs (18 atoms): from 26 s (48 k-points, light settings) to 99 s (48 k-points, spin-polarised, light settings) on 4 vCPUs (Intel Xeon), summing to 3.6 min.", "Our DFT code, r²SCAN single point, 2 runs (18 atoms): 20 s (192 k-points) and 20 s (144 k-points) on 16 vCPUs (Intel Xeon).", "Our DFT code, r²SCAN relaxation, 2 runs (18 atoms, 75 k-points, spin-polarised): 9.9 min (33 steps) and 11 min (31 steps) on 16 vCPUs (Intel Xeon).", "Our DFT code, r²SCAN single point with band energies, 3 runs (18 atoms, 108 k-points): from 16 s (bands at 26 k-points) to 34 s (bands at 164 k-points) on 16 vCPUs (Intel Xeon), summing to 66 s.", "Our DFT code, r²SCAN+SOC single point with band energies, 2 runs (18 atoms, 48 k-points): 1.7 min (bands at 13 k-points) and 19 min (with a search for the band edges over many further k-points) on 16 vCPUs (Intel Xeon).", "Together these used 12 vCPU-hours."]}}